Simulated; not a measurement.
{"formula": "IrTa(PO4)3", "space_group": "P1", "property": "band gap and magnetic moments under pressure", "method": {"name": "r²SCAN, from cells of slightly less and more volume with the shape and atoms relaxed, at 0 K", "program": "The DFT code (and the DFT code for the ground state's spin–orbit coupling)", "known_error": "In our tests of r²SCAN on nine mostly stiff crystals without moments, the gap's dE/d ln V was on average 1.0 eV from the measured one and its dE/dP 7 meV per GPa, though a soft crystal's error per GPa can be many times that, and those tests say nothing of a magnet's slopes."}, "notes": ["The remaining notes are on the crystal's structure and ground state.", "The ground state's two gaps alone don't show whether spin–orbit coupling has inverted the bands.", "The magnetic orders were compared without spin–orbit coupling, which is strong on Ir, and can change which is lowest.", "r²SCAN can choose the wrong magnetic order, or give one to a crystal that really has none."], "caution": "Some of these results are doubtful; see the notes after them.", "structure": {"cell": {"a": 8.419, "b": 8.425, "c": 8.858, "alpha": 61.61, "beta": 61.73, "gamma": 60.17}, "sites": [["Ir", "1a", 0, 0, 0], ["Ir", "1a", 0.496, 0.4962, 0.5128], ["Ta", "1a", 0.2155, 0.2123, 0.3587], ["Ta", "1a", 0.7098, 0.7076, 0.8758], ["P", "1a", 0.1148, 0.8123, 0.6957], ["P", "1a", 0.3146, 0.6114, 0.1933], ["P", "1a", 0.3784, 0.1136, 0.6955], ["P", "1a", 0.6116, 0.8832, 0.1934], ["P", "1a", 0.8145, 0.3767, 0.6947], ["P", "1a", 0.885, 0.3138, 0.1916], ["O", "1a", 0.0863, 0.2434, 0.2083], ["O", "1a", 0.1386, 0.8337, 0.8458], ["O", "1a", 0.155, 0.9752, 0.5192], ["O", "1a", 0.17, 0.8149, 0.1572], ["O", "1a", 0.1846, 0.1389, 0.8445], ["O", "1a", 0.2465, 0.4615, 0.212], ["O", "1a", 0.2479, 0.6146, 0.6799], ["O", "1a", 0.337, 0.5561, 0.3752], ["O", "1a", 0.3541, 0.1523, 0.5185], ["O", "1a", 0.4574, 0.2517, 0.6752], ["O", "1a", 0.4646, 0.0841, 0.2086], ["O", "1a", 0.5078, 0.5925, 0.0406], ["O", "1a", 0.5293, 0.9082, 0.7413], ["O", "1a", 0.5465, 0.7397, 0.3736], ["O", "1a", 0.5964, 0.8617, 0.0383], ["O", "1a", 0.616, 0.4565, 0.6755], ["O", "1a", 0.739, 0.3387, 0.3697], ["O", "1a", 0.8163, 0.8578, 0.1611], ["O", "1a", 0.8218, 0.5305, 0.7383], ["O", "1a", 0.8282, 0.1852, 0.8471], ["O", "1a", 0.8618, 0.1698, 0.1525], ["O", "1a", 0.8666, 0.5053, 0.0353], ["O", "1a", 0.9076, 0.8252, 0.7396], ["O", "1a", 0.9777, 0.3502, 0.5193]], "relaxed_in": "r²SCAN", "starting_structure": "a guess, made by putting other elements into another crystal's structure, and relaxing or resizing it with learned potentials"}, "values": {"gap_slope_with_pressure_meV_per_GPa": -8.2, "gap_slope_with_log_volume_eV": 0.53, "least_direct_gap_slope_with_log_volume_eV": -0.3, "log_moment_slope_with_log_volume": 0.01, "hydrostatic_bulk_modulus_GPa": 65.0}, "ground_state": {"method": "r²SCAN", "program": "The DFT code, and the DFT code for spin–orbit coupling, in r²SCAN's locally collinear form", "energy_above_hull_meV_per_atom": 6, "band_gap_eV": 0.37, "band_gap_with_spin_orbit_eV": 0.53, "magnetic_order": "ferromagnetic", "kind_of_order_is_decided_in_this_method": false}, "notes_on_the_results": {"notes": ["With 1% less and more volume (steps of 0.01 in ln V), and the shape and atoms relaxed, in the same magnetic order, the pressure changes by +0.67 and −0.64 GPa, which is a bulk modulus of 65.0 GPa. Each 1% of volume changes a by 0.31%, b by 0.34% and c by 0.32%, and the angles too.", "The r²SCAN gap changes by −3 meV when squeezed and by +7 meV when stretched, so dE/d ln V is 0.53 eV and dE/dP is −8.2 meV per GPa. The two sides differ, so that slope is rough.", "The least direct gap changes by +2 meV when squeezed and by −4 meV when stretched, so its dE/d ln V is −0.30 eV and its dE/dP is 4.6 meV per GPa.", "The integral of the spin density's size, which is 0.06 μB per atom, changes by −0.01% when squeezed and by 0.00% when stretched, so d ln m/d ln V is 0.01. The net moment doesn't change.", "A slope of under 1 eV in the volume is within the method's error, so even its sign is unsure.", "Spin–orbit coupling may invert the bands, and these values, which leave it out, could then be far off.", "The remaining notes are on the crystal's structure and ground state.", "The crystal's structure is within 0.1 Å of space group R3.", "The crystal's relaxation began in space group R3c with 34 atoms in the primitive cell, and didn't keep that symmetry.", "The magnetic order is undecided, since the lowest states are too close to rank with confidence.", "The gap depends on the order: in r²SCAN and on the same k-points, another state, with opposed spins and no net moment, has a gap that is 0.08 eV wider.", "Without a U, the gap in r²SCAN of a compound with moments on an open d shell can be several times too narrow.", "Spin–orbit coupling takes the ground state's largest spin moment from 0.47 to 0.08 μB.", "The two runs' gaps are 0.53 eV with the coupling and 0.39 eV without it. The gap with the coupling is given as it stands, so its difference from the ground state's own gap includes the change of PAW data. With the coupling, single spins ended up to 96° from their starting order and axis, so its changes include that.", "With spin–orbit coupling, Ir's spin density can point many ways within each atom, and r²SCAN has no unique form for that. The run with it takes the locally collinear form, which follows the spin's direction at each point. The gap and Ir's spin can depend strongly on that choice, and on the code. The projected form, which is the DFT code's default and takes only the spin along one axis, tends to give narrower gaps, and the multicollinear form wider ones. None is known to be the most accurate."]}, "run_times": {"this_property": ["r²SCAN relaxation in a fixed cell, 11 runs (68 atoms, 60 k-points, spin-polarised): from 12 min (6 steps) to 36 min (10 steps) on 16 vCPUs, summing to 4.0 h.", "r²SCAN single point, 3 runs (34 atoms, 108 k-points, spin-polarised): 87 s to 1.8 min each on 16 vCPUs (AMD EPYC), summing to 4.9 min.", "r²SCAN single point with band energies, 3 runs (34 atoms, 108 k-points, bands at 51 k-points, spin-polarised): 2.0 to 2.2 min each on 16 vCPUs (AMD EPYC), summing to 6.5 min.", "Together these used 67 vCPU-hours."]}}